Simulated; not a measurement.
{"formula": "La6As2Te3Se", "space_group": "C2/m", "property": "band gap", "method": {"name": "HSE06, without phonons or spin–orbit coupling, but for the values that name the coupling", "program": "dft", "known_error": "In our tests HSE06 closed several narrow gaps, of up to 0.3 eV, and an optical one of 0.75 eV. A zero can also be false where the real crystal has a lower symmetry."}, "notes": ["The calculation keeps the crystal's symmetry, so it could miss a gap that needs orbitals or charges to order, or atoms to pair."], "values": {"band_gap_eV": 0.0, "band_gap_with_spin_orbit_eV": 0.0}, "structure": {"cell": {"a": 19.546, "b": 4.417, "c": 8.999, "beta": 104.73}, "sites": [["La", "4i", 0.1625, 0, 0.6008], ["La", "4i", 0.1732, 0, 0.068], ["La", "4i", 0.4929, 0, 0.262], ["As", "4i", 0.3336, 0, 0.1673], ["Te", "2a", 0, 0, 0], ["Te", "4i", 0.3342, 0, 0.6666], ["Se", "2c", 0, 0, 0.5]], "relaxed_in": "r²SCAN+rVV10", "starting_structure": "a calculated one from the Alexandria database"}, "ground_state": {"method": "r²SCAN+rVV10", "program": "dft", "energy_above_hull_meV_per_atom": 2, "band_gap_eV": 0.0, "band_gap_with_spin_orbit_eV": 0.0, "magnetic_order": "none"}, "notes_on_the_results": {"notes": ["When HSE06 is made self-consistent with spin–orbit coupling, there is still no gap."]}, "run_times": {"this_property": ["HSE06 single point with band energies (12 atoms, 36 k-points, bands at 11 k-points): 48 s on 16 vCPUs (AMD EPYC).", "r²SCAN+SOC single point with band energies (12 atoms, 80 k-points, with a search for the band edges over many further k-points): 2.2 min on 16 vCPUs (AMD EPYC).", "HSE06+SOC single point with band energies (12 atoms, 36 k-points, bands at 5 k-points): 4.7 min on 32 vCPUs (AMD EPYC).", "r²SCAN single point (12 atoms, 24 k-points): 12 s on 4 vCPUs (AMD EPYC).", "r²SCAN single point (12 atoms, 288 k-points): 21 s on 16 vCPUs (AMD EPYC).", "r²SCAN single point with band energies (12 atoms, 135 k-points, bands at 196 k-points): 22 s on 16 vCPUs (AMD EPYC).", "Together these used 3.5 vCPU-hours."]}}